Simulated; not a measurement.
{"step": "Si–H → bare Si + H in a nearby bond, in a cell of charge +1", "site": "a dangling bond on Si, backed by two Si and one O", "place": "0.7 Å into the Si₀.₇₅Ge₀.₂₅ from interface 2, strained Si₀.₇₅Ge₀.₂₅(001) under SiO₂", "stack": "SiO₂ on strained Si₀.₇₅Ge₀.₂₅(001)", "series": ["H that leaves one passivated site, to end in a nearby bond (at H111, a dangling bond on Si, backed by two Si and one O) in a stack of SiO₂ on strained Si₀.₇₅Ge₀.₂₅(001), by the charge", "the step X–H → bare X + H in a nearby bond, in a cell of charge +1 (X is the site's own atom), at the dangling bonds in a stack of SiO₂ on strained Si₀.₇₅Ge₀.₂₅(001)", "X–H → bare X + H in a nearby bond, in a cell of charge +1 (X is the site's own atom), at the dangling bond that H111 leaves in a stack of SiO₂ on Si(001) (model 3), and in stacks of the same bonding, by the channel's share of Ge"], "model": "The clean cell has 208 atoms and is 10.9 × 10.9 Å in the plane. It repeats 18 Å of Si₀.₇₅Ge₀.₂₅ and 12 Å of amorphous SiO₂, with no vacuum. In the plane the Si₀.₇₅Ge₀.₂₅ has r²SCAN's lattice constant of Si (a = 5.444 Å). The alloy is ordered, but its atoms that bond to the film's anions are all Si, and so are those that bear H. Its band edges are those of a 16-atom cell of another order, which in r²SCAN lay within 0.06 eV (about 10% of the gap) of the mean of six random 64-atom ones. The film is one small, fully bonded network of about 2.2 g/cm³, which stands in for the glass. The channel's atoms with one, two and three bonds to O number 2, 5 and 2 at interface 1, and 2, 5 and 0 at interface 2. The cell has the bonds of a model of SiO₂ on Si(001). That is one of 48 networks that were annealed by switching bonds under a model of springs, with six H atoms on chosen sorts of site. The learned potential PET-MAD relaxed the lowest, and r²SCAN chose among eight for a low energy, a clean gap, a small field in the channel and a usual density. The cell was aged until 47 anneals and pushes with PET-MAD proposed nothing that r²SCAN put 0.01 eV lower. r²SCAN then relaxed its atoms and its period. A real interface has many local structures, and this is only one. The disorder of so small a cell leaves a built-in field of about 0.5 V/nm in the film, in HSE06, which shifts its levels with depth. The alloy's order has two planes of pure Si and two of half Ge in turn, which a trend with depth will follow. The three planes beside interface 2 have no Ge.", "method": "Plane-wave PAW DFT in our DFT code, with waves that fade out about a cutoff of 510 eV and end at 561, the one k-point (¼, ¼, ¼) and 0.01 eV of Gaussian smearing. A model of springs sketched routes for this step, with its possible partners and the sides from which they meet. A learned potential followed those, and proposed 4 routes. The meta-GGA r²SCAN took a single point at each one's top, and relaxed the ends of each, with all atoms free in a fixed lattice. It ran a climbing-image nudged elastic band of five inner images on 3 of them, and the one with about the lowest top is given, with a preference for the named bonds and for low ends. The screened hybrid HSE06 then relaxed that route's ends and band again. The values in the double range-separated hybrid HISS are single points on HSE06's structures. A charge's periodic images are removed by this study's own solution of Komsa and Pasquarello's model for layered dielectrics. A band edge is the bulk's in the same functional, lined up by the potential in its layer. Every functional's start, top and end were solved with a search for lower electronic states. This is one step at one site of one model, and another mechanism can be lower. The energies have no vibrations, tunnelling or temperature.", "known_errors": "Against 10 measured activation energies of H₂'s reaction with dangling bonds and of the H's loss, with zero-point terms, HSE06 was 0.35 eV off on average (16% of their size). That missed our marks, but beat predicting no change between like cases. The others' mean misses were: HISS 0.36 eV (17%), r²SCAN 0.39 eV (18%). At the Si and Ge of a channel, its barriers counted from H₂ in the gas were on average 0.33 eV too low (21%), and its energies to free an H atom 0.48 eV too high (18%). Some of the measured barriers count from H₂ dissolved in the oxide, which could move that first error by 0.1 eV (6%) either way. Those are all in Si, SiGe, SiC or SiO₂, and no other material's, passivant's or step's energy was checked. In 162 cases drawn at random, a wider search from another seed found a top over 0.1 eV lower in r²SCAN for 11, by up to 1.05 eV (65% of its barrier). In 124 cases, VASP's r²SCAN barrier on the same structures differed by 0.01 eV on average (0.9%).", "notes": ["In HSE06, HISS and r²SCAN the start has a hole in the stack's own bands, or on atoms further from the site. Its energy then may depend on this thin cell, so no barrier or reaction energy uses it."], "conventions": "The reaction energy is the end's less the start's. Each is this route's own local minimum, with the reactants or the products side by side, and their lowest form can lie well under it. Atoms keep their numbers in the clean stack, but for added ones and the site's own H, which follow those, and z runs across the layers. Each near atom is given in one periodic image, so a bond may cross the cell's edge. An IAO charge is an atom's charge in our DFT code's intrinsic atomic orbitals. This thin cell's gap is wider than the bulk's, so it can hold a carrier on atoms that it would leave in a thick layer.", "bonds_in_HSE06": {"broken": ["Si1–H209", "Si4–Si10"], "formed": ["Si4–H209", "Si10–H209"]}, "reverse_barrier_eV": {"HSE06": 0.74, "HISS": 0.86, "r²SCAN": 0.71}, "eV over the neutral passivated site alone and a hole at the valence edge of Si₀.₇₅Ge₀.₂₅": {"top": {"HSE06": 2.57, "HISS": 2.6, "r²SCAN": 2.66}, "end": {"HSE06": 1.83, "HISS": 1.74, "r²SCAN": 1.95}}, "paths": {"HSE06": {"distance_along_it_angstrom": [0.0, 1.0, 1.9, 2.74, 3.7, 4.4, 5.21], "uncorrected_energy_eV": [0.0, 0.23, 1.21, 1.6, 2.22, 1.67, 1.48], "lengths_angstrom": {"Si1–H209": [1.46, 1.45, 1.48, 1.6, 2.0, 2.6, 3.1], "Si4–Si10": [2.37, 2.37, 2.38, 2.37, 2.54, 2.94, 3.15], "Si4–H209": [4.42, 3.84, 3.2, 2.85, 2.04, 1.63, 1.61], "Si10–H209": [3.28, 2.87, 2.1, 1.66, 1.54, 1.59, 1.59]}}, "r²SCAN": {"distance_along_it_angstrom": [0.0, 0.85, 1.79, 2.67, 3.55, 4.29, 5.1], "uncorrected_energy_eV": [0.0, 0.15, 1.01, 1.74, 2.31, 1.77, 1.6], "lengths_angstrom": {"Si1–H209": [1.46, 1.45, 1.46, 1.59, 2.0, 2.64, 3.1], "Si4–Si10": [2.38, 2.37, 2.39, 2.37, 2.55, 2.97, 3.16], "Si4–H209": [4.44, 3.94, 3.15, 2.79, 2.03, 1.62, 1.61], "Si10–H209": [3.3, 3.0, 2.23, 1.67, 1.55, 1.59, 1.6]}}}, "hydrogen's_vibrations_in_r²SCAN": {"moving_atoms_with_all_others_held": ["H209"], "harmonic_modes_per_cm": {"start": [644, 776, 2316], "top": ["682i", 647, 1875], "end": [574, 700, 1985]}, "zero_point_energy_to_add_eV": {"barrier": {"H": -0.075, "D": -0.053}, "reverse_barrier": {"H": -0.046, "D": -0.032}, "reaction_energy": {"H": -0.029, "D": -0.021}}}, "rates": {"about": "Estimates as (kT/h) exp(−barrier/kT), with any zero-point term above, and with no entropy or tunnelling. They are for atoms that already lie as at that end, so the supply of a reactant isn't in them. A barrier under 0.15 eV has none, nor has a path with no top between its ends, or an end that is held or that lies over a dip. The isotope ratio is from the harmonic partition functions of the modes above. An error of 0.1 eV is a factor of 18 at 125 °C, and of 6 at 400 °C.", "reverse at 125 °C": {"log10_per_second": {"HSE06": 4.1, "HISS": 2.6, "r²SCAN": 4.5}, "spread_in_decades": 1.9, "rate_over_that_with_D_for_every_moving_H": 1.7}, "reverse at 400 °C": {"log10_per_second": {"HSE06": 8.0, "HISS": 7.1, "r²SCAN": 8.2}, "spread_in_decades": 1.1, "rate_over_that_with_D_for_every_moving_H": 1.5}}, "electrons_in_HSE06": {"gap of Si₀.₇₅Ge₀.₂₅, eV": 0.91, "start": {"iao_charges": {"H209": -0.11, "Si1": 0.71, "Si4": 1.1, "Si10": -0.14}, "hirshfeld_spins": {"Ge25": 0.02, "Si22": 0.02, "Ge31": 0.02, "Ge33": 0.02}}, "top": {"iao_charges": {"H209": 0.04, "Si1": 0.62, "Si4": 1.15, "Si10": -0.03}, "hirshfeld_spins": {"Si1": 0.53, "Si9": 0.09}, "localised orbitals over the valence edge of Si₀.₇₅Ge₀.₂₅": [{"eV": -0.82, "spin": "up", "filling": 1.0, "largest_shares": {"Si1": 0.25, "Si9": 0.07, "Si10": 0.04, "Si22": 0.04}}, {"eV": 0.59, "spin": "up", "filling": 0.0, "largest_shares": {"Si1": 0.09, "Si4": 0.09, "H209": 0.08, "Si10": 0.08}}]}, "end": {"iao_charges": {"H209": -0.18, "Si1": 0.58, "Si4": 1.31, "Si10": 0.16}, "hirshfeld_spins": {"Si1": 0.51, "Si10": 0.09}, "localised orbitals over the valence edge of Si₀.₇₅Ge₀.₂₅": [{"eV": -0.77, "spin": "up", "filling": 1.0, "largest_shares": {"Si1": 0.3, "Si10": 0.07, "Si9": 0.06, "Si22": 0.05}}, {"eV": 0.77, "spin": "down", "filling": 0.0, "largest_shares": {"Si1": 0.21, "Si10": 0.14, "Si9": 0.05, "H209": 0.04}}]}}, "ends_in_HSE06": {"start": [{"atom": "H209", "bonds_angstrom": {"Si1": 1.461}}, {"atom": "Si1", "bonds_angstrom": {"H209": 1.461, "O154": 1.633, "Si9": 2.336, "Si10": 2.35}, "bond_angles_degrees": [104.5, 106.2, 106.8, 107.5, 115.5, 116.7]}, {"atom": "Si4", "bonds_angstrom": {"O161": 1.633, "O205": 1.651, "Si10": 2.372, "Si15": 2.384}, "bond_angles_degrees": [107.2, 107.6, 109.3, 109.8, 110.2, 112.5]}, {"atom": "Si10", "bonds_angstrom": {"Si1": 2.35, "Si19": 2.359, "Si18": 2.368, "Si4": 2.372}, "bond_angles_degrees": [101.8, 104.1, 110.3, 110.9, 112.8, 115.7]}], "end": [{"atom": "H209", "bonds_angstrom": {"Si10": 1.591, "Si4": 1.612}, "bond_angles_degrees": [159.4]}, {"atom": "Si1", "bonds_angstrom": {"O154": 1.625, "Si10": 2.311, "Si9": 2.326}, "bond_angles_degrees": [99.3, 111.0, 119.5]}, {"atom": "Si4", "bonds_angstrom": {"O161": 1.603, "O205": 1.611, "H209": 1.612, "Si15": 2.343}, "bond_angles_degrees": [96.4, 98.1, 104.7, 113.8, 116.8, 121.1]}, {"atom": "Si10", "bonds_angstrom": {"H209": 1.591, "Si1": 2.311, "Si19": 2.335, "Si18": 2.344}, "bond_angles_degrees": [99.0, 102.3, 103.5, 113.7, 116.1, 118.4]}]}, "near_atoms_in_HSE06_angstrom": {"start": {"H209": [-0.99, 2.19, -0.92], "Si10": [-0.01, 0.02, 1.33], "Si1": [-1.55, 1.26, 0.05], "Si4": [1.11, -1.58, -0.01], "O161": [1.75, -0.87, -1.34], "O154": [-2.42, 0.16, -0.79], "O205": [-0.01, -2.71, -0.47], "O187": [1.03, 2.96, -1.05], "Si18": [1.38, 1.39, 2.67], "Si19": [-1.36, -1.35, 2.69], "Si120": [2.78, 0.06, -2.17], "Si129": [-3.24, -0.3, -2.11], "Si133": [1.19, 2.65, -2.64], "Si3": [-1.17, -3.8, -0.05], "O178": [-0.25, 2.45, -3.32], "Si9": [-2.77, 2.6, 1.53], "O155": [3.85, 0.76, -1.19], "Si15": [2.76, -2.7, 1.3], "Si2": [1.58, 4.12, -0.02], "Si26": [0.04, 2.75, 4.06], "O189": [-3.92, 1.01, -2.8], "Ge25": [-2.71, -0.08, 4.19], "Si20": [1.37, -4.12, 2.61], "O156": [-3.34, 4.29, -1.03], "Si142": [-1.34, 3.39, -4.05], "Si6": [-4.27, 3.77, 0.19], "H110": [4.35, -3.77, -1.31], "O207": [-1.75, 4.6, -3.07]}, "top, those over 0.1 Å from the start": {"H209": [0.0, 0.0, 0.0], "Si10": [0.0, -0.02, 1.54], "Si1": [-1.46, 1.36, 0.07], "Si4": [1.17, -1.67, 0.0], "O154": [-2.26, 0.34, -0.91], "O187": [0.87, 2.98, -1.02], "Si19": [-1.42, -1.45, 2.75], "Si129": [-3.17, -0.22, -2.13], "Si133": [1.09, 2.64, -2.6], "O178": [-0.36, 2.45, -3.27], "O207": [-1.81, 4.65, -3.15]}, "end, those over 0.1 Å from the start": {"H209": [0.78, -0.66, 0.72], "Si10": [-0.2, 0.22, 1.62], "Si1": [-1.47, 1.37, 0.07], "Si4": [1.3, -1.89, -0.19], "O161": [1.79, -0.99, -1.42], "O154": [-2.18, 0.35, -0.97], "O187": [0.87, 2.96, -1.02], "Si18": [1.41, 1.47, 2.78], "Si19": [-1.39, -1.41, 2.79], "Si129": [-3.15, -0.21, -2.15], "Si133": [1.09, 2.63, -2.6], "O178": [-0.36, 2.44, -3.29], "Si15": [2.84, -2.8, 1.33]}}, "other_routes_in_r²SCAN": ["Its top lies 0.04 eV over the given one's.", "Its top lies 0.01 eV over the given one's."], "run_times": ["r²SCAN relaxation in our DFT code (208 atoms): 37 s on 16 vCPUs (AMD EPYC).", "r²SCAN single point with a search for lower states in our DFT code, 4 runs (208 atoms): 97 to 571 s each on 16 vCPUs (AMD EPYC, Intel Xeon 6975P-C, Intel Xeon Platinum 8259CL).", "sketches of the reaction's routes from a model of springs: 3 s on 2 vCPUs (AMD EPYC).", "searches for saddles and their ends with a learned potential, and not DFT (208 atoms): 25 s on one shared H100.", "r²SCAN single point in our DFT code, 4 runs (208 atoms): 61 to 101 s each on 16 vCPUs (AMD EPYC, Intel Xeon).", "r²SCAN relaxation of a reaction's end in our DFT code, 8 runs (208 atoms): 196 to 790 s each on 16 vCPUs (Intel Xeon).", "r²SCAN elastic band in our DFT code, 3 runs (208 atoms): 1,233 to 1,481 s each on 16 vCPUs (AMD EPYC).", "HSE06 relaxation in our DFT code (208 atoms): 221 s on 16 vCPUs (AMD EPYC).", "HSE06 single point with a search for lower states in our DFT code, 4 runs (208 atoms): 32 to 34 s each on one H100.", "HSE06 relaxation of a reaction's end in our DFT code, 2 runs (208 atoms): 20 s each on one H100.", "HSE06 elastic band in our DFT code (208 atoms): 173 s on one H100.", "HISS single point with a search for lower states in our DFT code, 3 runs (208 atoms): 44 to 47 s each on one H100.", "HISS single point with a search for lower states in our DFT code (208 atoms): 58 s on one H200.", "r²SCAN displacements of hydrogen in our DFT code, 3 runs (208 atoms): 355 to 897 s each on 16 vCPUs (Intel Xeon 6975P-C, Intel Xeon Platinum 8259CL)."]}